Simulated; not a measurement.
{"formula": "Sc6RhSb2", "space_group": "P-62m", "property": "Mössbauer parameters", "of": {"nucleus": "121Sb"}, "method": {"name": "r²SCAN", "program": "dft", "known_error": "In our tests its isomer shifts missed 16 measured ones by 0.5 mm/s on average, and its quadrupole couplings missed 83 measured ones of various elements, three of them Sb's, by 10% in the median."}, "notes": ["The parameters are for atoms at rest. Velocities are for the γ ray of 37.13 keV. The coupling is eQVzz, for the ground level's tabulated quadrupole moment Q of −543 mb (Stone, IAEA, INDC(NDS)-0833, 2021).", "The hyperfine field rests on the calculated magnetic order, leaves out its orbital and dipolar parts, and isn't given as a value. At Sb in Pd₂MnSb it was 15% too large (Phys. Rev. C 13, OSTI 7362589).", "The isomer shift is against InSb, from the density at the nucleus by a straight line that is fitted to the measured shifts of 16 sites. In our tests that line put InSb itself at +0.47 mm/s, and not at zero. How well it ranks similar crystals hasn't been tested.", "Spin–orbit coupling is left out, which can move the gradients at and beside Sb. In our tests it moved some heavy elements' by next to nothing, and Bi's in Bi₂Se₃ by over half.", "The gradients are those of the magnetic state, whose order, uneven filling of the orbitals or slight distortion can give a site a gradient or an asymmetry that the structure's symmetry forbids."], "caution": "The crystal's structure or ground state is in some doubt; see the notes after the results.", "values": {"sites": {"Sb": {"isomer_shift_mm_per_s": 1.81, "quadrupole_coupling_mm_per_s": 0.45, "Vzz_1e21_V_per_m2": -1.02, "asymmetry": 0, "Vzz_axis": "along c", "contact_hyperfine_field_T": null}}}, "structure": {"cell": {"a": 7.707, "c": 3.911}, "sites": [["Sc", "3f", 0.3971, 0, 0], ["Sc", "3g", 0.7603, 0, 0.5], ["Rh", "1a", 0, 0, 0], ["Sb", "2d", "1/3", "2/3", 0.5]], "relaxed_in": "r²SCAN", "starting_structure": "a calculated one from the Alexandria database"}, "ground_state": {"method": "r²SCAN", "program": "dft", "energy_above_hull_meV_per_atom": 13, "magnetic_order": "ferromagnetic"}, "notes_on_the_results": {"notes": ["At Sb the calculation gives a contact hyperfine field of −1.2 T, counted as positive along the crystal's net spin moment.", "By Löwdin's projections, Sb's valence shell holds 1.57 s and 4.13 p electrons, of which the p orbital along the axis of Vzz holds 1.37 electrons, and the two across it 1.38 each on average. These counts move charge from anions to cations, so they compare only between sites with like neighbours, and to about 0.03 electron. In our tests an imbalance of under 0.2 electron followed the gradient poorly. In a few test crystals an s electron was worth about −19 mm/s of shift, and a p electron +1.", "The remaining notes are on the crystal's structure and ground state.", "DFT often gives a metal weak moments that the real one lacks, so this one's may not be real."]}, "run_times": {"this_property": ["r²SCAN single point with electric field gradients, 2 runs (9 atoms, spin-polarised): 40 s (1,296 k-points) and 87 s (2,541 k-points) on 16 vCPUs (AMD EPYC).", "r²SCAN single point (9 atoms, 637 k-points, spin-polarised): 53 s on 16 vCPUs (AMD EPYC).", "Together these used 48 vCPU-minutes."]}}